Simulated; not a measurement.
{"formula": "Li2Mg2Si4O11", "space_group": "P-1", "property": "elastic stiffness", "method": {"name": "r²SCAN, from the stresses under strains of about 1% with the atoms relaxed, at 0 K", "program": "dft", "known_error": "In our tests of r²SCAN on semiconductors and insulators without moments, the bulk modulus was typically 6% from the measured one (167 crystals), and the shear modulus 4%, mostly too high (57)."}, "notes": ["The constants are the independent ones, in Voigt's notation, with x along a and y in the plane of a and b.", "The first three moduli are a polycrystal's, as Hill's means of Reuss's and Voigt's bounds, and they give the sound speeds and the Debye temperature. The hydrostatic bulk modulus is a single crystal's, in the limit of zero pressure. The minimum conductivity is Cahill's estimate of what vibrations alone would carry in the same solid fully disordered, at high temperature, and isn't the crystal's.", "An elastically stable crystal can still have unstable vibrations.", "The remaining notes are on the crystal's structure and ground state.", "The gap in r²SCAN is typically 20 to 30% too narrow, by our tests."], "caution": "Some of these results are doubtful; see the notes after them.", "values": {"bulk_modulus_GPa": 81.8, "shear_modulus_GPa": 48.1, "young_modulus_GPa": 121, "poisson_ratio": 0.25, "elastically_stable": true, "elastic_constants_GPa": {"C11": 188, "C12": 24.4, "C13": 48.4, "C22": 139, "C23": 40.1, "C33": 203, "C44": 50.9, "C55": 64.6, "C66": 26.9, "C14": -18.1, "C15": 3.1, "C16": 9.5, "C24": 3.2, "C25": -1.9, "C26": -1.6, "C34": -14.9, "C35": 0.0, "C36": -3.9, "C45": 2.1, "C46": -5.0, "C56": -20.9}, "density_g_per_cm3": 2.86, "hydrostatic_bulk_modulus_GPa": 79.4, "bulk_modulus_bounds_GPa": [79.4, 84.1], "shear_modulus_bounds_GPa": [39.9, 56.4], "universal_anisotropy_index": 2.1, "bulk_over_shear_modulus": 1.7, "young_moduli_along_x_y_z_GPa": [165, 129, 178], "linear_compressibilities_along_x_y_z_per_TPa": [4.03, 5.56, 2.99], "longitudinal_sound_speed_km_per_s": 7.14, "transverse_sound_speed_km_per_s": 4.1, "mean_sound_speed_km_per_s": 4.56, "debye_temperature_K": 615, "minimum_lattice_thermal_conductivity_W_per_m_K": 1.8}, "structure": {"cell": {"a": 6.881, "b": 7.4, "c": 8.646, "alpha": 99.35, "beta": 101.11, "gamma": 104.73}, "sites": [["Li", "2i", 0.1077, 0.2912, 0.1949], ["Li", "2i", 0.3626, 0.749, 0.8452], ["Mg", "2i", 0.1304, 0.8814, 0.6011], ["Mg", "2i", 0.382, 0.1194, 0.3906], ["Si", "2i", 0.0202, 0.7243, 0.2251], ["Si", "2i", 0.2608, 0.1071, 0.9691], ["Si", "2i", 0.2676, 0.4754, 0.5934], ["Si", "2i", 0.4586, 0.7245, 0.2327], ["O", "2i", 0.0838, 0.9108, 0.3697], ["O", "2i", 0.1006, 0.2381, 0.9425], ["O", "2i", 0.1196, 0.4606, 0.7248], ["O", "2i", 0.1747, 0.3051, 0.4345], ["O", "2i", 0.1779, 0.9046, 0.8417], ["O", "2i", 0.2086, 0.6511, 0.181], ["O", "2i", 0.3188, 0.1149, 0.1569], ["O", "2i", 0.3164, 0.6954, 0.581], ["O", "2i", 0.4364, 0.0845, 0.627], ["O", "2i", 0.4757, 0.2408, 0.9342], ["O", "2i", 0.4806, 0.4537, 0.7043]], "relaxed_in": "r²SCAN", "starting_structure": "a calculated one from the Materials Project"}, "ground_state": {"method": "r²SCAN", "program": "dft", "energy_above_hull_meV_per_atom": 13, "magnetic_order": "none"}, "notes_on_the_results": {"notes": ["The crystal is so anisotropic that its polycrystal's shear modulus, and what follows from that, is only a rough guide."]}, "run_times": {"this_property": ["r²SCAN relaxation in a fixed cell for the elastic constants, 13 runs (38 atoms, 60 k-points): from 25 s (3 steps) to 78 s (6 steps) on 16 vCPUs, summing to 8.4 min."]}}